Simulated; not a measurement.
{"formula": "BaMn(CO3)2", "space_group": "R-3", "property": "surface energy and band edges", "of": {"face": "(1 1 -2 6)", "termination": "O, with O (out of CO) at 0.53 Å, C (out of CO) at 0.74 Å and BaMnO2 at 1.60 Å beneath it as cut"}, "method": {"name": "r²SCAN+U (U = 1.7 eV on Mn) on a slab", "program": "dft"}, "notes": ["The cut isn't flat, but goes round some atoms.", "The cut breaks 17.7 Ba–O (2.78 to 3.21 Å) and 5.9 Mn–O (2.16 Å) bonds per nm², for the two new faces together.", "With a U, the d or f electrons at a face may have several states, and no other was sought.", "The slab is bare and stoichiometric. A learned potential (PET-OMat) chose its cut and starting positions, from which r²SCAN+U relaxed it, with its middle held.", "The remaining notes are on the crystal's structure and ground state.", "In our tests on oxides of divalent Mn or Ni, the gap in r²SCAN with a U was mostly too narrow, by up to 1.8 eV.", "r²SCAN+U can choose the wrong magnetic order, or give one to a crystal that really has none."], "caution": "Some of these results are doubtful; see the notes after them.", "values": {"surface_energy_J_per_m2": null, "ionisation_energy_eV": null, "electron_affinity_eV": null}, "structure": {"cell": {"a": 5.103, "c": 17.265}, "sites": [["Ba", "3a", 0, 0, 0], ["Mn", "3b", 0, 0, 0.5], ["C", "6c", 0, 0, 0.2417], ["O", "18f", 0.0484, 0.4738, 0.9103]], "relaxed_in": "r²SCAN+U (U = 1.7 eV on Mn)", "starting_structure": "a calculated one from the Open Quantum Materials Database", "slab": {"atoms": 180, "thickness_A": 17.2, "surface_cell": {"a": 8.84, "b": 15.66, "gamma": 100.8}}}, "ground_state": {"method": "r²SCAN+U", "program": "dft", "energy_above_hull_meV_per_atom": 15, "magnetic_order": "antiferromagnetic"}, "notes_on_the_results": {"notes": ["More than 3.5 Å below the face, neighbouring atoms move 0.8 Å against each other as the slab relaxes, so it may no longer be a piece of this crystal. So its figures are unreliable, and none is given as a value."], "on_the_method": {"known_error": "None applies, since it gives no value."}}, "run_times": {"this_property": ["The learned potential PET-OMat, first guess at the structure, which DFT may not use (20 atoms): 9 s on 4 vCPUs (AMD EPYC).", "The learned potential PET-OMat, screening and relaxations of candidate slabs, 5 runs: from 7 s (at most 96 atoms) to 8.8 min (at most 200 atoms, 5 faces) on 16 vCPUs (Intel Xeon), summing to 21 min.", "r²SCAN+U relaxation in a fixed cell, 8 runs (spin-polarised, cell with vacuum): from 1.7 min (60 atoms, 6 k-points, 6 steps) to 13 min (180 atoms, 4 k-points, 10 steps) on 16 vCPUs (Intel Xeon), summing to 46 min.", "r²SCAN+U single point, 13 runs (spin-polarised): from 13 s (20 atoms, 56 k-points) to 6.7 min (180 atoms, 6 k-points, cell with vacuum) on 16 vCPUs (Intel Xeon), summing to 32 min.", "r²SCAN+U single point with band energies, 5 runs (spin-polarised): from 14 s (20 atoms, 30 k-points, bands at 1 k-point) to 23 min (180 atoms, 6 k-points, bands at 17 k-points, cell with vacuum) on 16 vCPUs (Intel Xeon), summing to 54 min.", "r²SCAN+U single point with band energies (20 atoms, 24 k-points, bands at 1 k-point, spin-polarised): 16 s on 4 vCPUs (Intel Xeon).", "HSE06 single point with band energies (20 atoms, 24 k-points, bands at 3 k-points, spin-polarised): 80 s on 16 vCPUs (Intel Xeon).", "HSE06 single point, 2 runs (4 k-points, spin-polarised, cell with vacuum): 4.6 min (60 atoms) and 6.4 min (80 atoms) on 16 vCPUs (Intel Xeon).", "Together these used 44 vCPU-hours.", "These runs were for 4 cuts of its faces together."]}}